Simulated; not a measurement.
{"formula": "C6H5Cl2NaO4S", "space_group": "P2_1/c", "property": "point defect", "of": {"defect": "Na vacancy"}, "method": {"name": "r²SCAN+rVV10 supercell at one k-point, searched from several starting structures in PBEsol, corrected for its size, and set against HSE06's band edges", "program": "VASP 6.6.1, with our DFT code for the band edges and the permittivity, and pydefect 0.10.1 for the correction"}, "notes": ["Charges from +3 to −1 were calculated, in a supercell of 152 atoms whose images lie 10.8 Å apart. There, at one mean-value k-point, away from Γ, VASP relaxed eight defect structures with PBEsol, and then, with r²SCAN+rVV10, the best at each charge that the defect held. A relaxation stops, often at its first step in the second functional, once it is predicted to gain under 4 meV more in the first or 8 meV in the second, and that gain is counted. One that runs out of steps may have up to 50 meV left. The size correction (after Kumagai and Oba) uses a static permittivity of 3.1 to 4.1 by axis.", "The remaining notes are on the crystal's structure and ground state.", "The gap in r²SCAN+rVV10 is typically 20 to 30% too narrow, by our tests."], "caution": "Some of these results are doubtful; see the notes after them.", "values": {"stable_charges": null, "transition_levels": null, "formation_energy_with_fermi_level_at_valence_band_top_eV": null, "formation_energy_with_fermi_level_in_mid_gap_eV": null}, "structure": {"cell": {"a": 16.934, "b": 5.42, "c": 10.642, "beta": 105.64}, "sites": [["Na", "4e", 0.0805, 0.1006, 0.2156], ["H", "4e", 0.0661, 0.1537, 0.9218], ["H", "4e", 0.0855, 0.5738, 0.3496], ["H", "4e", 0.2603, 0.6681, 0.7503], ["H", "4e", 0.408, 0.1355, 0.1158], ["H", "4e", 0.4781, 0.1091, 0.8074], ["C", "4e", 0.2534, 0.5332, 0.1156], ["C", "4e", 0.2933, 0.6824, 0.2198], ["C", "4e", 0.296, 0.162, 0.5784], ["C", "4e", 0.3739, 0.6306, 0.2869], ["C", "4e", 0.3766, 0.2117, 0.6466], ["C", "4e", 0.4159, 0.0665, 0.7522], ["O", "4e", 0.05, 0.0706, 0.8373], ["O", "4e", 0.1058, 0.1395, 0.5616], ["O", "4e", 0.1258, 0.6996, 0.6058], ["O", "4e", 0.1395, 0.63, 0.9012], ["S", "4e", 0.1472, 0.5872, 0.04], ["Cl", "4e", 0.2518, 0.1516, 0.9469], ["Cl", "4e", 0.4213, 0.6908, 0.9216]], "relaxed_in": "r²SCAN+rVV10", "starting_structure": "a measured one from the Crystallography Open Database"}, "ground_state": {"method": "r²SCAN+rVV10", "program": "our DFT code", "energy_above_hull_meV_per_atom": 225, "magnetic_order": "none"}, "notes_on_the_results": {"notes": ["The band edges are HSE06's, by our DFT code, 4.8 eV apart. Aligned by the mean electrostatic potential, HSE06's valence-band top lies 0.43 eV below r²SCAN+rVV10's, and its conduction-band bottom 0.38 eV above r²SCAN+rVV10's, whose gap is 3.99 eV with the supercell's settings. Unless it is said below, a deep level stays put while those edges move, so its depth changes by that edge's shift.", "The defect's levels aren't settled, since at a charge of +3, +1 and 0 a run didn't finish or didn't settle.", "The study goes on without counting those runs of the defect, so none of the numbers below is settled. That leaves no calculated state at a charge of +3, +1 and 0, though one there may be stable. It may lie far lower, so any formation energy below may be far too high, and any charge beyond those that were calculated is a guess. As the Fermi level rises through the gap, the defect's charge goes from 0 to −1. (0/−1) isn't settled: at a charge of 0, a state that holds its hole may be missing. It isn't known whether the defect can turn positive.", "At a charge of −1, its 5 nearest O (at first 2.25 to 2.34 Å away) move about 0.1 Å outwards, and its 2 nearest H (at first 2.63 to 2.71 Å away) move about 0.2 Å inwards.", "Formation energy, not settled: 1.09 eV with the Fermi level in mid-gap (3.23 eV or less at the valence-band top and −1.31 eV at the conduction-band bottom), with a chemical potential, counted from the element at 0 K, of −3.33 eV for Na, in equilibrium with elemental C, solid CO₂ from the Materials Project, solid NaCl from the Materials Project, solid (H₃O)Cl from the Materials Project and solid (H₃O)Cl·2H₂O from the Materials Project. By these energies the crystal can't form from Cl₂, H₂ and O₂ at 1000 K and 1 bar (−1.20 eV for Cl, −0.71 eV for H and −1.10 eV for O), so, of the growths that its competing phases allow, the one that needs the least of those gases is taken, whether or not it is the best. Where the energy is below zero, the defect would form until it had moved the Fermi level. These energies put the crystal 225 meV per atom above its competing phases of other formulas, so it is taken as level with them, which narrows the chemical potentials' range or fixes them.", "At a charge of +3, +1 and 0 at least one starting structure didn't settle, or rearranged the whole cell, and is left out.", "These further numbers aren't settled. A state at a charge of 0 isn't counted, since some of the charge is in a band. If it is counted, then by r²SCAN+rVV10's own states, at 0 and −1, (0/−1) lies 0.33 eV above the valence-band top. A carrier in a wide orbital is counted from its band edge there, and moves with it from r²SCAN to HSE06. The energy of so spread a hole depends on the cell. At its one k-point, the perfect crystal's highest filled level lies 0.01 eV below the valence-band top."], "on_the_method": {"known_error": "This sort of defect wasn't checked systematically, but donors' levels deeper than 0.1 eV were 0.4 eV from measured ones on average, and anion vacancies' 0.6 eV; formation energies were 0.5 eV off for Schottky and Frenkel pairs, nearly all in halides, and a like calculation of neutral oxygen vacancies was 0.8 eV off."}}, "run_times": {"this_property": ["Our DFT code, r²SCAN single point, 2 runs (76 atoms): 11 s (15 k-points) and 25 s (48 k-points) on 16 vCPUs (AMD EPYC).", "Our DFT code, r²SCAN single point with band energies, 7 runs (76 atoms): from 18 s (15 k-points, bands at 18 k-points) to 39 s (15 k-points, bands at 48 k-points) on 16 vCPUs (AMD EPYC), summing to 3.2 min.", "Our DFT code, HSE06 single point with band energies (76 atoms, 8 k-points, bands at 1 k-point): 4.8 min on 32 vCPUs (AMD EPYC).", "Our DFT code, r²SCAN DFPT Γ-point phonons, permittivity and Born charges with their ground state (76 atoms, 15 k-points, further k-points of its own for the field's response): 4.4 min on 16 vCPUs (AMD EPYC).", "pydefect, finite-size charge corrections, 5 runs: 2 to 3 s each on 4 vCPUs, summing to 13 s.", "Its runs, timed or not, include those on the perfect crystal, and any on an element, but not those behind its hull of competing phases."]}}